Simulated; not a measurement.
{"formula": "Sc6Ni5Sn", "space_group": "Cmmm", "property": "relaxed structure and formation energy", "method": {"name": "r²SCAN", "program": "dft", "known_error": "On alloys and other crystals with few anions or none in our tests, it missed measured formation enthalpies by 0.05 eV per atom and volumes by 1.5% on average. Its competing phases and elements may have used any of our builds. Put on one zero, their energies agreed within 0.13 meV per atom in nine of ten, but about one magnetic run in fifty ended in another state."}, "notes": ["A learned potential took the relaxation's first steps, and DFT finished it. No distortion of lower symmetry was looked for, except any that an order of spins or orbitals brings, so the crystal may be unstable against one.", "The values with spin–orbit coupling rest on a further run, with no atom moved. All the others leave it out.", "The hull is built from a list of measured and predicted phases of these elements, in the same method. Most of those were relaxed by a learned potential and then loosely by DFT, which in a few left the potential's cell as it was.", "In our tests the cohesive energies of 22 transition metals missed by 0.4 eV per atom on average, and a compound carries its elements' errors in proportion.", "The states at the Fermi level are averaged over about 0.1 eV.", "A label such as Sc1 counts that element's sites, in the structure's order.", "The formation energy is relative to hcp Sc (ferromagnetic in r²SCAN, unlike the real metal; the moments lower that metal by about 40 meV per Sc atom), ferromagnetic fcc Ni and grey Sn.", "Our list of phases has no other structure of this formula, so none was compared.", "r²SCAN puts grey tin, the reference for Sn, about 0.1 eV per atom too far below white tin, the metal (against the real difference in Mehl et al., arXiv:2010.07168). So a metal's formation energy can be about 0.1 eV too high for each Sn atom, as our fit to measured intermetallics also finds, with a wide scatter. That changes its energy above the hull only where elemental Sn is a competing phase."], "structure": {"cell": {"a": 4.558, "b": 13.664, "c": 6.46}, "sites": [["Sc", "4k", 0, 0, 0.2289], ["Sc", "8n", 0, 0.3248, 0.2422], ["Ni", "2b", 0.5, 0, 0], ["Ni", "4i", 0, 0.1641, 0], ["Ni", "4j", 0, 0.1579, 0.5], ["Sn", "2c", 0.5, 0, 0.5]], "relaxed_in": "r²SCAN", "before_relaxation": {"source": "a calculated one from the Alexandria database", "space_group": "Cmmm", "cell": {"a": 4.606, "b": 13.806, "c": 6.447}, "sites": [["Sc", "4k", 0, 0, 0.2297], ["Sc", "8n", 0, 0.3248, 0.2426], ["Ni", "2b", 0.5, 0, 0], ["Ni", "4i", 0, 0.1646, 0], ["Ni", "4j", 0, 0.158, 0.5], ["Sn", "2c", 0.5, 0, 0.5]]}}, "values": {"formation_energy_eV_per_atom": -0.454, "energy_above_hull_meV_per_atom": 79, "cohesive_energy_eV_per_atom": 4.68, "band_gap_eV": 0.0, "states_at_fermi_level_per_eV_per_atom": 0.69, "unenhanced_sommerfeld_coefficient_mJ_per_K2_per_mol_of_atoms": 1.63, "density_g_per_cm3": 5.63, "volume_Å3_per_atom": 16.76, "magnetic_order": "none", "formation_energy_with_spin_orbit_eV_per_atom": -0.454, "band_gap_with_spin_orbit_eV": 0.0, "states_at_fermi_level_with_spin_orbit_per_eV_per_atom": 0.69, "dimensions_of_bonding": 3, "is_polar": false, "nearest_neighbours_Å": {"Sc–Ni": 2.69, "Sc–Sn": 2.87}, "neighbours": {"Sc1": "6 Ni (2 at 2.69, 2 at 2.72 and 2 at 2.78 Å), 2 Sn at 2.87 Å and 6 Sc (1 at 2.96, 4 at 3.31 and 1 at 3.50 Å)", "Sc2": "7 Ni at 2.70 to 2.86 Å, 1 Sn at 2.92 Å and 6 Sc at 3.06 to 3.33 Å", "Ni1": "8 Sc (4 at 2.72 and 4 at 2.86 Å), 4 Ni at 3.20 Å and 2 Sn at 3.23 Å", "Ni2": "8 Sc (2 at 2.69, 2 at 2.70 and 4 at 2.77 Å) and 6 Ni (2 at 3.20, 2 at 3.23 and 2 at 3.27 Å)", "Ni3": "8 Sc (2 at 2.78, 2 at 2.82 and 4 at 2.83 Å), 2 Sn at 3.14 Å and 2 Ni at 3.23 Å", "Sn": "8 Sc (4 at 2.87 and 4 at 2.92 Å) and 6 Ni (4 at 3.14 and 2 at 3.23 Å)"}, "lowest_mixture_of_other_formulas": [{"formula": "ScNi", "space_group": "Pm-3m", "share_of_atoms": 0.611, "formation_energy_eV_per_atom": -0.466, "structure_is_from": "the Materials Project"}, {"formula": "Sc5Sn3", "space_group": "P6_3/mcm", "share_of_atoms": 0.222, "formation_energy_eV_per_atom": -0.753, "structure_is_from": "the Materials Project"}, {"formula": "ScNi2", "space_group": "Fd-3m", "share_of_atoms": 0.167, "formation_energy_eV_per_atom": -0.488, "structure_is_from": "the Materials Project"}], "energy_above_that_mixture_meV_per_atom": 79}, "notes_on_the_results": {"notes": ["No lower state came from starting with parallel or opposed spins. The first, coarse run had moments, which died in the relaxation."]}, "run_times": {"relaxation_and_ground_state": ["The learned potential PET-OMat, first guess at the structure, which DFT may not use (12 atoms): 8 s on 4 vCPUs (Intel Xeon).", "r²SCAN single point, 7 runs (12 atoms): from 18 s (192 k-points, light settings) to 66 s (432 k-points) on 4 vCPUs (Intel Xeon), summing to 4.6 min.", "r²SCAN single point, 4 runs (24 atoms, spin-polarised, light settings): from 15 s (80 k-points) to 66 s (96 k-points) on 16 vCPUs, summing to 2.9 min.", "r²SCAN relaxation, 3 runs (12 atoms): from 22 s (432 k-points, 5 steps) to 31 s (192 k-points, spin-polarised, 6 steps) on 16 vCPUs, summing to 76 s.", "r²SCAN single point with band energies (12 atoms, 216 k-points, bands at 214 k-points): 16 s on 16 vCPUs (Intel Xeon).", "r²SCAN single point with density of states (12 atoms, 135 k-points, 1,080-point k-mesh for the density of states): 8 s on 16 vCPUs (AMD EPYC).", "r²SCAN+SOC single point with density of states (12 atoms, 135 k-points, 1,080-point k-mesh for the density of states): 45 s on 16 vCPUs (AMD EPYC).", "Together these used 1.7 vCPU-hours."]}}